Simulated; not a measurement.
{"formula": "Y5AsP4", "space_group": "Immm", "property": "band gap", "method": {"name": "HSE06, without phonons or spin–orbit coupling", "program": "dft", "known_error": "In our tests HSE06 closed several narrow gaps, of up to 0.3 eV, and an optical one of 0.75 eV. A zero can also be false where the real crystal has a lower symmetry."}, "values": {"band_gap_eV": 0.0}, "structure": {"cell": {"a": 4.037, "b": 5.712, "c": 20.196}, "sites": [["Y", "2a", 0, 0, 0], ["Y", "4i", 0, 0, 0.1996], ["Y", "4i", 0, 0, 0.3974], ["As", "2d", 0.5, 0, 0.5], ["P", "4j", 0.5, 0, 0.1003], ["P", "4j", 0.5, 0, 0.2991]], "relaxed_in": "r²SCAN", "starting_structure": "a calculated one from the Alexandria database"}, "ground_state": {"method": "r²SCAN", "program": "dft", "energy_above_hull_meV_per_atom": 3, "band_gap_eV": 0.0, "magnetic_order": "none"}, "notes_on_the_results": {"notes": ["The valence and conduction bands overlap, by at least 0.42 eV."]}, "run_times": {"this_property": ["HSE06 single point with band energies (10 atoms, 100 k-points, bands at 2 k-points): 26 s on 16 vCPUs (AMD EPYC)."]}}